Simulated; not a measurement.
{"film": "amorphous In–Ga oxide (In:Ga = 1:2)", "defect": "one H in an oxygen vacancy", "method": "Plane-wave PAW DFT in VASP 6.6.1, with the potentials In_d, Ga_d_GW, Zn, O and H, at 450 eV, in a periodic amorphous cell of about 72 metal atoms, made self-consistent at the one k-point (¼, ¼, ¼). Each run begins with a rough one in PBEsol, which in a charged cell gives a BRMIX warning, as it starts from neutral atoms. Every run is a single point at a structure that r²SCAN relaxed in our DFT code, in a cell that a learned potential had quenched. A defect's structure is a minimum from a search about one site. It needn't be the lowest there, nor its charge the stable one. The cell has one defect for about 100 O, and a uniform background cancels any charge. Its O are matched to the perfect film's by the least movement, which also names any vacant site, and a distance from the defect is from the nearest of that site and its H. r²SCAN and LAK are meta-GGAs, and HSE06 is a screened hybrid. A hyperfine coupling, as ESR or ENDOR sees it, is between the cell's one unpaired electron and a nucleus, with the atoms at rest, scalar relativity and no spin–orbit coupling. It has an isotropic (Fermi contact) part and a dipolar one, and its principal values include both. The core's polarisation is included for O, and left out for the metals. The nuclear g-factors are 5.586 for ¹H, −0.758 for ¹⁷O, 1.231 for ¹¹⁵In, 1.344 for ⁶⁹Ga and 0.350 for ⁶⁷Zn, from PySCF's table. An atom's spin is that within its own sphere, so the atoms' spins add up to less than one, and H's small sphere holds only about 37% of a neutral H atom's. The spread is the share of the atoms over which the spin lies, by the participation ratio of their spins' sizes. The pattern's standard deviation is that in field of all the ESR lines together, resolved splittings included, from the couplings of all the cell's In, Ga and H, taken as those isotopes, over all directions, at a g of 2 and in a much greater field. It isn't one line's width, and where one nucleus gives most of it, ESR may see separate lines. In, Ga and Zn count as bonded to O within 2.65, 2.35 and 2.5 Å, and to H within 2.45, 2.2 and 2.25, and H to O within 1.3. Sites with no such form, which can be most of them, give no value. Two sites that lead to one form count once, and a quantity is over those that have it in all its methods.", "film's_making": "The film is modelled by 8 cubic, periodic and stoichiometric cells of 180 atoms, with no surface and no hydrogen of their own. A learned potential cooled each from a melt, at 10 K/ps from 1,900 to 700 K, at no pressure. r²SCAN relaxed the cells to zero pressure, though a cube keeps a shear stress of about 1 GPa, and aged them: it put a vacancy (neutral, and +2) or a proton at each O, or a hydride beside each metal atom, relaxed, undid that and relaxed again, and kept any form that was over 0.04 eV lower with no O–O or metal–metal bond. A wider search can still find lower ones. A sputtered or ALD film isn't made so, and its structure may differ.", "known_errors": "Such a form is almost never the stable one, and many sites have none. Of about 2,100, 99% lay over the mean of the two neighbouring charges in HSE06, and a neutral H atom by 1.7 to 3.2 eV. In eight small radicals in r²SCAN, each element's largest principal values were on average within 3% of those of PySCF with all electrons. In another, whose spin lies in a p orbital of O, r²SCAN's isotropic part there was 50% too large, and HSE06's 4%. At a Zn with spin in its d shell, the core's term that is left out can exceed the isotropic coupling. In six defects' cells in r²SCAN, four k-points moved the largest isotropic coupling by at most 3%, though in three the gap closed, so a larger cell, which wasn't tried, might not hold the electron so. LAK's and HSE06's values are at r²SCAN's structure, and would differ at their own. No second code has repeated a film.", "lab_check": "Against the largest principal values at ten nuclei, of interstitial Zn in ZnSe, H in CaF₂, muonium in MgO and the radicals ZnH, GaO and InO, HSE06's median miss was 5%, with eight within 30%, which passes our bars of 15% and three quarters. r²SCAN's was 5%, and LAK's 6%. But the only Ga and In among them, in GaO and InO, were 46 and 68% too small in HSE06, 30 and 44% in r²SCAN, and 10 and 12% in LAK. We found no measured coupling of a vacancy, or in a film.", "summary_of": "Hyperfine couplings", "density_g/cm³": 5.82, "cells": 8, "the standard deviation of the whole ESR pattern at charge 0 (with one electron trapped on metals), in mT": {"values": 22, "how_many_of_those_are_of_a_form_that": {"lies over another that a wider search found at its site": 8, "is shallow in r²SCAN, and may ionise in a larger cell": 9, "is a separate and much higher structure": 3}, "mean": {"r²SCAN": 279.9, "LAK": 286.2, "HSE06": 292.6}, "standard_deviation": {"r²SCAN": 255.8, "LAK": 268.7, "HSE06": 266.3}, "least": {"r²SCAN": 72.3, "LAK": 72.2, "HSE06": 73.4}}, "¹H's isotropic coupling at an H that isn't a hydroxyl's at charge 0 (with one electron trapped on metals), in MHz": {"values": 22, "how_many_of_those_are_of_a_form_that": {"lies over another that a wider search found at its site": 8, "is shallow in r²SCAN, and may ionise in a larger cell": 9, "is a separate and much higher structure": 3}, "mean": {"r²SCAN": 52, "LAK": 46, "HSE06": 45}, "standard_deviation": {"r²SCAN": 54, "LAK": 52, "HSE06": 50}, "least": {"r²SCAN": 4, "LAK": -7, "HSE06": 3}, "most": {"r²SCAN": 176, "LAK": 164, "HSE06": 162}, "mean_by_the_atom's_neighbours,_or_for_a_hydroxyl's_H_by_its_O's": {"Ga2 (7 values)": {"r²SCAN": 19, "LAK": 16, "HSE06": 16}, "In2 (3 values)": {"r²SCAN": 85, "LAK": 77, "HSE06": 75}, "InGa (8 values)": {"r²SCAN": 52, "LAK": 48, "HSE06": 46}}}, "¹¹⁵In's isotropic coupling at the metal with the most spin at charge 0 (with one electron trapped on metals), in MHz": {"values": 8, "how_many_of_those_are_of_a_form_that": {"lies over another that a wider search found at its site": 2, "is shallow in r²SCAN, and may ionise in a larger cell": 4}, "mean": {"r²SCAN": 5376, "LAK": 5537, "HSE06": 5668}, "standard_deviation": {"r²SCAN": 2374, "LAK": 2577, "HSE06": 2351}, "least": {"r²SCAN": 2530, "LAK": 2413, "HSE06": 2667}}, "⁶⁹Ga's isotropic coupling at the metal with the most spin at charge 0 (with one electron trapped on metals), in MHz": {"values": 14, "how_many_of_those_are_of_a_form_that": {"is shallow in r²SCAN, and may ionise in a larger cell": 5, "is a separate and much higher structure": 3, "lies over another that a wider search found at its site": 6}, "mean": {"r²SCAN": 2445, "LAK": 2565, "HSE06": 2486}, "standard_deviation": {"r²SCAN": 779, "LAK": 851, "HSE06": 819}, "least": {"r²SCAN": 1412, "LAK": 1434, "HSE06": 1362}, "most": {"r²SCAN": 3750, "LAK": 3986, "HSE06": 3888}}}